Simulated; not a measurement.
{"formula": "Ag3Cr(NH3)6(CN)6·2H2O", "space_group": "P-1", "property": "band gap", "method": {"name": "HSE06, without phonons or spin–orbit coupling", "program": "dft", "known_error": "In our tests on 44 magnetic insulators of 3d metals, HSE06 missed the measured gap, mostly an edge of absorption, by 0.7 eV on average, and was usually too wide."}, "notes": ["The least direct gap is taken within one spin.", "Excitations within a partly filled d shell can absorb light far below this gap.", "Coordinates of k are in the reciprocal axes of the conventional cell.", "The remaining notes are on the crystal's structure and ground state.", "r²SCAN+rVV10 can choose the wrong magnetic order, or give one to a crystal that really has none."], "caution": "The crystal's structure or ground state is in some doubt; see the notes after the results.", "structure": {"cell": {"a": 6.945, "b": 7.824, "c": 8.831, "alpha": 88.46, "beta": 88.83, "gamma": 74.87}, "sites": [["Ag", "1a", 0, 0, 0], ["Ag", "2i", 0.4431, 0.8051, 0.9742], ["Cr", "1g", 0, 0.5, 0.5], ["C", "2i", 0.0883, 0.2167, 0.0622], ["C", "2i", 0.3846, 0.9349, 0.7686], ["C", "2i", 0.4654, 0.6737, 0.1798], ["O", "2i", 0.1551, 0.9798, 0.3758], ["N", "2i", 0.0138, 0.3514, 0.7007], ["N", "2i", 0.1487, 0.334, 0.1005], ["N", "2i", 0.1453, 0.6677, 0.6002], ["N", "2i", 0.2721, 0.3415, 0.429], ["N", "2i", 0.3458, 0.0041, 0.6508], ["N", "2i", 0.4765, 0.605, 0.299], ["H", "2i", 0.0627, 0.5726, 0.2137], ["H", "2i", 0.0516, 0.7879, 0.6276], ["H", "2i", 0.0433, 0.7555, 0.3105], ["H", "2i", 0.1563, 0.3016, 0.7369], ["H", "2i", 0.2507, 0.6937, 0.5277], ["H", "2i", 0.2576, 0.2889, 0.3267], ["H", "2i", 0.2199, 0.9883, 0.4721], ["H", "2i", 0.2194, 0.6135, 0.6954], ["H", "2i", 0.3342, 0.2393, 0.5015], ["H", "2i", 0.2643, 0.9555, 0.3032], ["H", "2i", 0.3724, 0.4153, 0.4106]], "relaxed_in": "r²SCAN+rVV10", "starting_structure": "a calculated one from the Materials Cloud three-dimensional crystals database, as copied in the data set Massive Atomic Diversity"}, "values": {"band_gap_eV": 4.28, "gap_type": "indirect, but nearly direct", "valence_top_at": "zone-boundary point k = (0, 0.5, 0)", "conduction_bottom_at": "zone-boundary point k = (0.5, 0, 0.5)", "least_direct_gap_eV": 4.29, "least_direct_gap_at": "zone-boundary point k = (0.5, 0, 0.5)"}, "ground_state": {"method": "r²SCAN+rVV10", "program": "dft", "energy_above_hull_meV_per_atom": 151, "band_gap_eV": 3.22, "magnetic_order": "ferromagnetic", "kind_of_order_is_decided_in_this_method": false}, "notes_on_the_results": {"notes": ["Both edges belong to the majority spin.", "The remaining notes are on the crystal's structure and ground state.", "The crystal's relaxation moved far from the starting structure.", "The magnetic order is undecided, since the lowest states are too close to rank with confidence."]}, "run_times": {"this_property": ["HSE06 single point with band energies (46 atoms, 12 k-points, bands at 11 k-points, spin-polarised): 97 s on 16 vCPUs (AMD EPYC)."]}}